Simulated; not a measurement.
{"formula": "GaF3", "space_group": "R-3c", "property": "point defect", "of": {"defect": "interstitial Li"}, "method": {"name": "HSE06 supercell at one k-point, with the atoms held where r²SCAN left them after a search in PBEsol, and corrected for its size", "program": "VASP 6.6.1, with our DFT code for the band gap and the permittivities, and pydefect 0.10.1 for the correction"}, "notes": ["Charges from +1 to −1 were calculated, in a supercell of 64 atoms whose images lie 9.9 Å apart. There, at one mean-value k-point, away from Γ, VASP relaxed six defect structures with PBEsol, and then, with r²SCAN, the best at each charge that the defect held. A relaxation stops, often at its first step in the second functional, once it is predicted to gain under 4 meV more in the first or 8 meV in the second, and that gain is counted. One that runs out of steps may have up to 50 meV left. The size correction (after Kumagai and Oba) uses a static permittivity of 5.8 to 6.6 by axis.", "Only its likeliest places were calculated, so a lower one may have been missed. Only the nearest neighbours are listed, so longer bonds may be left out.", "The remaining notes are on the crystal's structure and ground state.", "The gap of a halide in r²SCAN is typically 25 to 35% too narrow, by our tests."], "caution": "Some of these results are doubtful; see the notes after them.", "values": {"host_band_gap_eV": 7.75, "stable_charges": [1, 0], "further_charges_may_be_stable": true, "transition_levels": [{"charges": "+1/0", "above_valence_band_eV": null, "below_conduction_band_eV": null}]}, "structure": {"cell": {"a": 4.936, "c": 13.1}, "sites": [["Ga", "6b", 0, 0, 0], ["F", "18e", 0.3805, 0, 0.25]], "relaxed_in": "r²SCAN", "starting_structure": "a measured one from the Crystallography Open Database"}, "ground_state": {"method": "r²SCAN", "program": "our DFT code", "energy_above_hull_meV_per_atom": 0, "magnetic_order": "none"}, "notes_on_the_results": {"notes": ["VASP then ran HSE06 on two of the defect's structures and on the perfect cell, with the atoms held. Those are the states that were stable in r²SCAN or might become so, and the hybrid hasn't tested any other charge. The valence-band top is the perfect cell's highest level, moved by r²SCAN's step from its k-point to the true top, and the gap of 7.7 eV is HSE06's by our DFT code.", "As the Fermi level rises through the gap, the defect's charge goes from +1 to 0. (+1/0) isn't settled: at a charge of 0, the study in r²SCAN, with self-interaction taken out, traps its electron, and the hybrid binds it less than that study does, and by under 0.6 eV if at all, on a structure from that study. It isn't known whether the defect can turn negative.", "Counting from the valence-band top, the study from r²SCAN's energies, in the same gap, has (+1/0) at 6.94 eV. That study's energy at a charge of 0 isn't plain r²SCAN's, whose self-interaction tends to spread a carrier. The trapped electron's energy is taken from its orbital, as calculated in the same structure without that carrier. Not all of that study's levels are settled.", "At a charge of +1, it has 6 F at 1.93 to 2.12 Å.", "With self-interaction taken out, the study in r²SCAN traps an electron 0.81 eV from the conduction-band bottom, at a charge of 0. Methods can differ by half an eV or more on such a carrier, even on one structure.", "These further numbers aren't settled. A state at a charge of 0 isn't counted, since a carrier is bound less than in r²SCAN with its self-interaction taken out. If it is counted, then by HSE06's own states, at +1 and 0, (+1/0) lies 0.25 eV inside the conduction band.", "No starting structure put a second electron into the first one's distortion, so a state with two may lie lower than any here, which would deepen its level or add one.", "HSE06 often makes so wide a gap too narrow, by a few tenths of an eV or, in the widest, by over 2 eV, so levels may lie further from one edge or both than is given, and one just inside the true gap may be missed."], "on_the_method": {"known_error": "This sort of defect wasn't checked systematically, but donors' levels deeper than 0.1 eV were 0.3 eV from measured ones on average, and anion vacancies' 0.5 eV."}}, "run_times": {"this_property": ["Our DFT code, r²SCAN single point (8 atoms, 100 k-points): 3 s on 4 vCPUs (AMD EPYC 9R45).", "Our DFT code, HSE06 single point with band energies (8 atoms, 4×4×4 k-mesh, bands at 2 k-points): 14 s on 16 vCPUs (Intel Xeon).", "Our DFT code, r²SCAN single point with band energies (8 atoms, 6×6×6 k-mesh, bands at 4 k-points): 5 s on 4 vCPUs (Intel Xeon).", "Our DFT code, r²SCAN DFPT Γ-point phonons, permittivity and Born charges with their ground state (8 atoms, 100 k-points, further k-points of its own for the field's response): 25 s on 4 vCPUs (AMD EPYC).", "pydefect, finite-size charge corrections, 14 runs: 2 to 3 s each on 4 vCPUs, summing to 31 s.", "Its runs, timed or not, include those on the perfect crystal, and the semilocal search for the defect's structures."]}}